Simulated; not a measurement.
{"formula": "Eu2PdH6", "space_group": "I4/mmm", "property": "relaxed structure and formation energy", "method": {"name": "r²SCAN", "program": "dft", "known_error": "On compounds other than oxides and halides in our tests, it missed measured formation enthalpies by 0.06 eV per atom and volumes by 1.6% on average. Its competing phases and elements may have used any of our builds. Put on one zero, their energies agreed within 0.13 meV per atom in nine of ten, but about one magnetic run in fifty ended in another state."}, "notes": ["A learned potential took the relaxation's first steps, and DFT finished it. No distortion of lower symmetry was looked for, except any that an order of spins or orbitals brings, so the crystal may be unstable against one.", "The hull is built from a list of measured and predicted phases of these elements, in the same method. Most of those were relaxed by a learned potential and then loosely by DFT, which in a few left the potential's cell as it was.", "In our tests the cohesive energies of 22 transition metals missed by 0.4 eV per atom on average, and a compound carries its elements' errors in proportion.", "The states at the Fermi level are averaged over about 0.1 eV.", "The formation energy leaves out zero-point energy, which matters with so much hydrogen.", "A label such as H1 counts that element's sites, in the structure's order.", "Our list of phases has no other structure of this formula, so none was compared.", "r²SCAN puts Eu's filled 4f levels too high, which narrows the gap of a compound of divalent Eu or closes it, and its volume can be 5% too small.", "r²SCAN can choose the wrong magnetic order in a metal."], "caution": "Some of these results are doubtful; see the notes after them.", "structure": {"cell": {"a": 3.784, "c": 13.559}, "sites": [["Eu", "4e", 0, 0, 0.353], ["Pd", "2a", 0, 0, 0], ["H", "4c", 0, 0.5, 0], ["H", "4d", 0, 0.5, 0.25], ["H", "4e", 0, 0, 0.1253]], "relaxed_in": "r²SCAN", "before_relaxation": {"source": "a calculated one, made by putting other elements into a structure from the Materials Project or the Crystallography Open Database and relaxing it with the learned potential PET-OMat", "space_group": "I4/mmm", "cell": {"a": 3.788, "c": 13.687}, "sites": [["Eu", "4e", 0, 0, 0.3535], ["Pd", "2a", 0, 0, 0], ["H", "4c", 0, 0.5, 0], ["H", "4d", 0, 0.5, 0.25], ["H", "4e", 0, 0, 0.1258]]}}, "values": {"formation_energy_eV_per_atom": -0.605, "energy_above_hull_meV_per_atom": 0, "cohesive_energy_eV_per_atom": 3.1, "band_gap_eV": 0.0, "states_at_fermi_level_per_eV_per_atom": 0.53, "unenhanced_sommerfeld_coefficient_mJ_per_K2_per_mol_of_atoms": 1.25, "density_g_per_cm3": 7.12, "volume_Å3_per_atom": 10.79, "magnetic_order": "ferromagnetic", "kind_of_order_is_decided_in_this_method": false, "net_moment_μB_per_formula_unit": 13.8, "dimensions_of_bonding": 3, "is_polar": false, "nearest_neighbours_Å": {"Pd–H": 1.7, "Eu–H": 2.35}, "neighbours": {"Eu": "12 H (4 at 2.35, 4 at 2.69 and 4 at 2.75 Å), 4 Pd at 3.34 Å and 8 Eu (4 at 3.78 and 4 at 3.87 Å) [EuH₁₂ cuboctahedron]", "Pd": "6 H (2 at 1.70 and 4 at 1.89 Å) and 8 Eu at 3.34 Å", "H1": "2 Pd at 1.89 Å (180° apart) and 4 Eu at 2.75 Å", "H2": "4 Eu at 2.35 Å", "H3": "1 Pd at 1.70 Å and 4 Eu at 2.69 Å"}, "shortest_distances_of_other_pairs_Å": {"Pd–Pd": 3.78}, "lowest_mixture_of_other_formulas": [{"formula": "EuPdH3", "space_group": "Pm-3m", "share_of_atoms": 0.556, "formation_energy_eV_per_atom": -0.59, "structure_is_from": "the Materials Project"}, {"formula": "Eu2H5", "space_group": "I4_1/amd", "share_of_atoms": 0.389, "formation_energy_eV_per_atom": -0.592, "structure_is_by_analogy": true}, {"formula": "H2", "share_of_atoms": 0.056}], "energy_above_that_mixture_meV_per_atom": -47}, "notes_on_the_results": {"notes": ["Through its 12 H, Eu shares faces with 5 Eu and 4 Pd, edges with 4 Eu, and corners with 8 Eu. Through its 6 H, Pd shares faces with 8 Eu, and corners with 4 Pd (Pd–H–Pd 180°).", "The formation energy is relative to distorted bcc Eu (antiferromagnetic in r²SCAN), fcc Pd (ferromagnetic in r²SCAN, unlike the real metal; the moments lower that metal by about 10 meV per Pd atom) and H₂ molecules.", "The relaxed crystal is itself among the listed phases, one built by analogy with a form of Sr₂PtH₆.", "The magnetic order is undecided, since the lowest states are too close to rank with confidence."]}, "run_times": {"relaxation_and_ground_state": ["r²SCAN single point, 5 runs (9 atoms, spin-polarised): from 8 s (100 k-points) to 27 s (972 k-points) on 4 vCPUs (Intel Xeon), summing to 87 s.", "r²SCAN single point, 8 runs (spin-polarised): from 4 s (18 atoms, 256 k-points, light settings) to 71 s (36 atoms, 144 k-points, light settings) on 16 vCPUs, summing to 2.5 min.", "r²SCAN relaxation (9 atoms, 400 k-points, spin-polarised, 6 steps): 25 s on 16 vCPUs (Intel Xeon).", "r²SCAN single point with band energies (9 atoms, 972 k-points, bands at 210 k-points, spin-polarised): 11 s on 16 vCPUs (Intel Xeon).", "Together these used 56 vCPU-minutes."]}}